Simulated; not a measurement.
{"formula": "PbLa2I8", "space_group": "C2/m", "property": "relaxed structure and formation energy", "method": {"name": "r²SCAN+rVV10", "program": "dft", "known_error": "On layered crystals in our tests, it missed measured formation enthalpies by 0.08 eV per atom and volumes by 1.9% on average. Its competing phases and elements may have used any of our builds. Put on one zero, their energies agreed within 0.13 meV per atom in nine of ten, but about one magnetic run in fifty ended in another state."}, "notes": ["A learned potential took the relaxation's first steps, and DFT finished it. No distortion of lower symmetry was looked for, except any that an order of spins or orbitals brings, so the crystal may be unstable against one.", "The values with spin–orbit coupling rest on a further run, with no atom moved. All the others leave it out. In our tests on four compounds of Pb, formation energies lay 0.12 eV per atom below measured enthalpies on average without the coupling, and 0.03 below with it.", "The hull is built from a list of measured and predicted phases of these elements, in the same method. Most of those were relaxed by a learned potential and then loosely by DFT, which in a few left the potential's cell as it was.", "Without spin–orbit coupling, which lowers free atoms of Tl, Pb, Bi and Po, the cohesive energy is too high.", "A label such as I1 counts that element's sites, in the structure's order.", "Our list of phases has no other structure of this formula, so none was compared.", "Without spin–orbit coupling, the gap in r²SCAN+rVV10 of a halide of Tl or Pb is typically about 10% too narrow.", "With spin–orbit coupling a gap in r²SCAN+rVV10 is usually too narrow, so it needn't be nearer the real one than the gap without."], "structure": {"cell": {"a": 23.814, "b": 4.471, "c": 8.532, "beta": 92.77}, "sites": [["Pb", "2a", 0, 0, 0], ["La", "4i", 0.3408, 0, 0.6723], ["I", "4i", 0.1099, 0, 0.5469], ["I", "4i", 0.1361, 0, 0.0369], ["I", "4i", 0.2616, 0, 0.3131], ["I", "4i", 0.4838, 0, 0.7354]], "relaxed_in": "r²SCAN+rVV10", "before_relaxation": {"source": "a calculated one from the Alexandria database", "space_group": "C2/m", "cell": {"a": 25.057, "b": 4.5, "c": 9.205, "beta": 98.34}, "sites": [["Pb", "2a", 0, 0, 0], ["La", "4i", 0.342, 0, 0.6642], ["I", "4i", 0.1152, 0, 0.5353], ["I", "4i", 0.1314, 0, 0.0613], ["I", "4i", 0.256, 0, 0.3287], ["I", "4i", 0.4814, 0, 0.7452]]}}, "values": {"formation_energy_eV_per_atom": -1.461, "energy_above_hull_meV_per_atom": 28, "cohesive_energy_eV_per_atom": 3.57, "band_gap_eV": 2.28, "gap_is_direct": false, "least_direct_gap_eV": 2.34, "density_g_per_cm3": 5.49, "volume_Å3_per_atom": 41.25, "magnetic_order": "none", "formation_energy_with_spin_orbit_eV_per_atom": -1.425, "band_gap_with_spin_orbit_eV": 2.04, "least_direct_gap_with_spin_orbit_eV": 2.13, "dimensions_of_bonding": 2, "is_polar": false, "nearest_neighbours_Å": {"La–I": 3.18, "Pb–I": 3.19}, "neighbours": {"Pb": "6 I (4 at 3.19 and 2 at 3.24 Å) [PbI₆ octahedron, angles 81 to 99°]", "La": "8 I at 3.18 to 3.52 Å", "I1": "2 La at 3.18 Å (89° apart)", "I2": "1 Pb at 3.24 Å and 2 La at 3.37 Å", "I3": "3 La (2 at 3.32 and 1 at 3.52 Å)", "I4": "2 Pb at 3.19 Å and 1 La at 3.42 Å"}, "lowest_mixture_of_other_formulas": [{"formula": "LaI3", "space_group": "Cmcm", "share_of_atoms": 0.727, "formation_energy_eV_per_atom": -1.773, "structure_is_from": "the Materials Project"}, {"formula": "PbI2", "space_group": "P6_3mc", "share_of_atoms": 0.273, "formation_energy_eV_per_atom": -0.732, "structure_is_from": "the Materials Project"}], "energy_above_that_mixture_meV_per_atom": 28}, "notes_on_the_results": {"notes": ["Through its 6 I, Pb shares edges with 2 Pb and 4 La. Through its 8 I, La shares faces with 2 La, and edges with 2 Pb and 2 La.", "The strongest bonds, judged by their lengths, form layers, and the shortest contact between those is I–I at 4.13 Å.", "The formation energy is relative to fcc Pb, double hcp La and solid I₂.", "No moments survive from a start with parallel spins.", "The band gap is indirect, from the zone-boundary point k = (1, 0, 0) to Γ. At their nearest, the two edges' k-points lie 0.26 Å⁻¹ apart. The least direct gap lies at a point near k = (0.67, 0, 0.07). Here k is in the reciprocal axes of the conventional cell."]}, "run_times": {"relaxation_and_ground_state": ["The learned potential PET-MAD, first guess at the structure, which DFT may not use (11 atoms): 10 s on 4 vCPUs (Intel Xeon).", "r²SCAN+rVV10 single point, 2 runs (11 atoms, 25 k-points): 15 s and 29 s (spin-polarised) on 4 vCPUs (Intel Xeon).", "r²SCAN+rVV10 relaxation, 2 runs (11 atoms): 15 s (135 k-points, 2 steps) and 17 s (25 k-points, 7 steps) on 16 vCPUs (Intel Xeon).", "r²SCAN+rVV10 single point with band energies, 2 runs (11 atoms, 25 k-points): 16 s (bands at 37 k-points) and 30 s (bands at 75 k-points) on 16 vCPUs (Intel Xeon).", "r²SCAN+rVV10+SOC single point with band energies, 2 runs (11 atoms, 25 k-points): 26 s (bands at 12 k-points) and 31 s (with a search for the band edges over many further k-points) on 16 vCPUs (Intel Xeon).", "Together these used 40 vCPU-minutes."]}}